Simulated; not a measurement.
{"material": "amorphous Ta₀.₈Zr₀.₂O₂.₄ on 4H-SiC", "family": "amorphous insulators on GaN and silicon carbide", "design": {"channel": "4H-SiC", "host": "Ta", "guest": "Zr", "share": 0.2, "nitrogen": 0}, "what": "one cell of amorphous Ta₀.₈Zr₀.₂O₂.₄", "formula": "Ta24Zr6O72", "method": "Quenched from the melt with the learned potential PET-MAD, which also gave the vibrations, and relaxed with its cell in r²SCAN (our DFT code). The gap with vibrations is from one snapshot, so its difference from the gap at rest is noisy. A gap is at Γ. It passes over one filled level for every 20 anions, and up to as many empty ones that are spread over fewer than ten atoms. The optical permittivity is from r²SCAN in VASP.", "check_against_measurements": {"summary": "Barriers for holes were compared with 18 photoemission values from three groups, mostly of simple oxides on GaN. A change of insulator within one group's values was 0.63 eV off, against 1.03 eV for predicting no change, but among the metal oxides alone it was hardly better than predicting no change. Barriers for electrons failed the same check (1.6 eV off, no better than no change), and oxynitrides, the interface's own dipole and the other properties are unchecked.", "properties": {"barrier for holes": {"bar": "missed, with an error in a change of 0.63 eV, where 0.5 was allowed and predicting no change gives 1.03", "least_change_taken_as_resolved": "0.65 eV"}}, "failed": {"barrier for electrons": "an error in a change of 1.63 eV, against a bar of 0.50 and 1.60 for predicting no change"}}, "known_limit": "Against 12 measured cases on GaN and SiC, ten of this method's conduction edges were within about 0.8 eV, as often high as low. MgO's was about 3 eV too low, and that of an oxide of Al and Ti 1.5 eV too high. So a change in the barrier for electrons between insulators was no better than predicting none.", "caveats": ["By our own rule, a cell is partly crystallised if its cations' strongest Bragg peak is over half a perfect crystal's. Glassy ones have 0.15 to 0.4 of it, and some lie between.", "The hybrid's gaps of these glasses can miss those of real films by about 2 eV either way. Silica's is 9.9 eV against a measured 8.9 (Afanas'ev and Stesmans, 2000), and MgO's barriers on GaN are 2.3 eV for holes and 0.1 for electrons, against a measured 1.2 and 2.8 (Supardan and colleagues, 2019)."], "quench_ps": 13.8, "partly_crystallised": false, "density_g_cm3": 6.747, "optical_permittivity_zz": 4.056, "gap_ev": {"r2scan": 4.056, "hse06": 5.139, "dielectric_dependent_pbe0": 5.876, "dielectric_dependent_pbe0_with_vibrations": 5.586}, "cations": {"Ta": {"anions_around": 5.583, "median_bond_angstrom": 1.938}, "Zr": {"anions_around": 6.667, "median_bond_angstrom": 2.147}}, "largest_force_left_ev_angstrom": 0.191, "structure_from_learned_potential": {"lattice_angstrom": [[11.501, 0.0, 0.0], [0.0, 11.501, 0.0], [0.0, 0.0, 11.501]], "sites_fractional": [["Ta", 0.0479, 0.5544, 0.108], ["O", 0.898, 0.8734, 0.9153], ["Ta", 0.925, 0.5005, 0.5125], ["O", 0.7346, 0.9233, 0.5688], ["Zr", 0.8033, 0.2063, 0.4138], ["O", 0.7625, 0.3129, 0.2475], ["O", 0.1978, 0.0046, 0.8479], ["Ta", 0.6032, 0.6932, 0.7058], ["O", 0.5398, 0.7081, 0.9026], ["O", 0.3119, 0.1356, 0.6443], ["O", 0.1984, 0.9415, 0.5854], ["Ta", 0.8144, 0.7837, 0.5003], ["O", 0.4244, 0.9836, 0.4738], ["O", 0.9935, 0.0102, 0.7042], ["O", 0.6729, 0.5614, 0.7883], ["Ta", 0.4633, 0.3264, 0.8791], ["Zr", 0.7217, 0.9649, 0.2432], ["Ta", 0.9332, 0.0819, 0.1214], ["Ta", 0.0341, 0.9463, 0.8417], ["Ta", 0.6642, 0.1145, 0.9417], ["O", 0.8514, 0.6242, 0.4375], ["O", 0.1944, 0.5578, 0.7537], ["O", 0.3691, 0.5315, 0.3059], ["O", 0.5308, 0.9765, 0.2272], ["O", 0.8988, 0.3551, 0.4421], ["O", 0.902, 0.9154, 0.1521], ["O", 0.2491, 0.3599, 0.6093], ["O", 0.0799, 0.5111, 0.4667], ["O", 0.9839, 0.6118, 0.6407], ["Ta", 0.2232, 0.5057, 0.3755], ["O", 0.0047, 0.4511, 0.8146], ["O", 0.5147, 0.4547, 0.9625], ["Zr", 0.5618, 0.3127, 0.5772], ["Ta", 0.2615, 0.2375, 0.5107], ["O", 0.9002, 0.6431, 0.8545], ["O", 0.3928, 0.8462, 0.0165], ["O", 0.5425, 0.0076, 0.9398], ["Ta", 0.6784, 0.0375, 0.664], ["Ta", 0.79, 0.354, 0.0795], ["O", 0.2472, 0.0801, 0.0992], ["Ta", 0.4775, 0.8646, 0.8814], ["O", 0.5216, 0.0431, 0.6727], ["O", 0.8438, 0.0999, 0.2665], ["Ta", 0.4704, 0.611, 0.4255], ["O", 0.304, 0.5879, 0.5057], ["O", 0.6124, 0.8498, 0.7606], ["O", 0.0647, 0.1179, 0.2066], ["O", 0.6589, 0.252, 0.0378], ["O", 0.4484, 0.6293, 0.7217], ["Ta", 0.5914, 0.5961, 0.0198], ["O", 0.556, 0.6965, 0.5447], ["O", 0.3117, 0.4103, 0.8515], ["O", 0.1222, 0.157, 0.5175], ["O", 0.1384, 0.416, 0.0555], ["O", 0.6969, 0.8412, 0.1151], ["Zr", 0.3475, 0.5028, 0.6705], ["O", 0.9632, 0.6989, 0.1075], ["O", 0.0933, 0.7996, 0.7968], ["O", 0.6558, 0.093, 0.374], ["Ta", 0.2164, 0.1287, 0.9496], ["Ta", 0.84, 0.7911, 0.0471], ["O", 0.1362, 0.5681, 0.2445], ["O", 0.4852, 0.4655, 0.5339], ["O", 0.9077, 0.0911, 0.4934], ["O", 0.2807, 0.8921, 0.2314], ["O", 0.6572, 0.4658, 0.1313], ["O", 0.7899, 0.4031, 0.9177], ["O", 0.3756, 0.8819, 0.7575], ["Ta", 0.8286, 0.5049, 0.7982], ["O", 0.1083, 0.5963, 0.9528], ["Ta", 0.1505, 0.4251, 0.8927], ["Ta", 0.0543, 0.6412, 0.7811], ["O", 0.1335, 0.2579, 0.8925], ["Ta", 0.6156, 0.3885, 0.2811], ["O", 0.5066, 0.2719, 0.2647], ["Ta", 0.1997, 0.03, 0.2599], ["O", 0.9583, 0.8498, 0.5243], ["O", 0.2329, 0.3457, 0.3788], ["O", 0.7588, 0.7064, 0.6359], ["Zr", 0.4386, 0.8294, 0.1913], ["O", 0.4477, 0.7507, 0.3449], ["O", 0.4433, 0.2262, 0.49], ["Zr", 0.4858, 0.1048, 0.3519], ["O", 0.702, 0.1831, 0.5881], ["O", 0.8302, 0.443, 0.6463], ["O", 0.5943, 0.5408, 0.343], ["O", 0.5062, 0.6683, 0.1289], ["O", 0.7607, 0.0525, 0.0578], ["O", 0.913, 0.4674, 0.1215], ["O", 0.4744, 0.375, 0.7224], ["Ta", 0.0424, 0.0033, 0.5262], ["O", 0.0334, 0.0525, 0.9796], ["O", 0.2959, 0.1267, 0.3446], ["Ta", 0.3526, 0.9834, 0.6198], ["O", 0.8999, 0.2349, 0.0625], ["O", 0.7453, 0.651, 0.0162], ["O", 0.5864, 0.2271, 0.8317], ["O", 0.7536, 0.0638, 0.8116], ["O", 0.0966, 0.968, 0.3731], ["O", 0.7538, 0.8402, 0.3575], ["O", 0.6635, 0.34, 0.4367], ["O", 0.3649, 0.1999, 0.931]]}, "structure_after_r2scan": {"lattice_angstrom": [[11.826, -0.364, 0.416], [-0.364, 11.153, 0.137], [0.416, 0.137, 11.302]], "sites_fractional": [["Ta", 0.0508, 0.5662, 0.1261], ["O", 0.8927, 0.8803, 0.8917], ["Ta", 0.9292, 0.4966, 0.5377], ["O", 0.7271, 0.9213, 0.5701], ["Zr", 0.7912, 0.2096, 0.4044], ["O", 0.7643, 0.3161, 0.24], ["O", 0.1926, 0.0288, 0.8267], ["Ta", 0.6058, 0.6964, 0.7197], ["O", 0.5137, 0.6961, 0.8855], ["O", 0.2982, 0.1476, 0.6252], ["O", 0.1787, 0.9427, 0.5831], ["Ta", 0.8053, 0.7809, 0.505], ["O", 0.407, 0.9749, 0.4868], ["O", 0.9879, 0.032, 0.6849], ["O", 0.6434, 0.5521, 0.801], ["Ta", 0.443, 0.3089, 0.8907], ["Zr", 0.7165, 0.9482, 0.2346], ["Ta", 0.9401, 0.0911, 0.1173], ["Ta", 0.0306, 0.9542, 0.8169], ["Ta", 0.6598, 0.1031, 0.9534], ["O", 0.8603, 0.6213, 0.4669], ["O", 0.2248, 0.6014, 0.7229], ["O", 0.2996, 0.6511, 0.273], ["O", 0.5434, 0.94, 0.2212], ["O", 0.8911, 0.3602, 0.4543], ["O", 0.9145, 0.9231, 0.1232], ["O", 0.2551, 0.3684, 0.5895], ["O", 0.0917, 0.5225, 0.5027], ["O", 0.9734, 0.6143, 0.6845], ["Ta", 0.2176, 0.5384, 0.3841], ["O", 0.0504, 0.456, 0.8304], ["O", 0.5001, 0.4369, 0.9774], ["Zr", 0.5456, 0.2716, 0.5777], ["Ta", 0.2707, 0.248, 0.4786], ["O", 0.9326, 0.6514, 0.8986], ["O", 0.3746, 0.812, 0.0356], ["O", 0.5369, 0.9858, 0.9608], ["Ta", 0.661, 0.0315, 0.6673], ["Ta", 0.8027, 0.3616, 0.0621], ["O", 0.2305, 0.9893, 0.0795], ["Ta", 0.4535, 0.8543, 0.895], ["O", 0.5136, 0.0808, 0.6593], ["O", 0.8503, 0.1003, 0.2612], ["Ta", 0.5073, 0.6104, 0.466], ["O", 0.3382, 0.5815, 0.4916], ["O", 0.5902, 0.8665, 0.7549], ["O", 0.0934, 0.1295, 0.1544], ["O", 0.6782, 0.25, 0.0337], ["O", 0.4646, 0.6463, 0.6557], ["Ta", 0.5965, 0.5782, 0.0041], ["O", 0.6425, 0.6851, 0.5381], ["O", 0.3133, 0.4319, 0.8579], ["O", 0.1297, 0.1642, 0.4859], ["O", 0.1386, 0.4228, 0.0954], ["O", 0.7283, 0.7976, 0.1299], ["Zr", 0.3509, 0.4877, 0.6708], ["O", 0.9719, 0.7111, 0.1163], ["O", 0.1, 0.8087, 0.7996], ["O", 0.6447, 0.0792, 0.3647], ["Ta", 0.1885, 0.1075, 0.9704], ["Ta", 0.8588, 0.7779, 0.0309], ["O", 0.093, 0.5698, 0.2793], ["O", 0.5021, 0.4493, 0.5557], ["O", 0.9083, 0.0999, 0.4751], ["O", 0.3242, 0.9201, 0.2712], ["O", 0.6676, 0.4724, 0.1206], ["O", 0.801, 0.4426, 0.9144], ["O", 0.3612, 0.8925, 0.7735], ["Ta", 0.8226, 0.5758, 0.7982], ["O", 0.1379, 0.6073, 0.9666], ["Ta", 0.1621, 0.4202, 0.9296], ["Ta", 0.0862, 0.6367, 0.7976], ["O", 0.1313, 0.2563, 0.9232], ["Ta", 0.6114, 0.3714, 0.2709], ["O", 0.518, 0.2425, 0.2384], ["Ta", 0.2086, 0.0235, 0.2474], ["O", 0.9477, 0.8545, 0.5262], ["O", 0.2553, 0.3827, 0.3578], ["O", 0.7741, 0.7154, 0.696], ["Zr", 0.4184, 0.7762, 0.2123], ["O", 0.4944, 0.7412, 0.366], ["O", 0.4376, 0.2228, 0.4593], ["Zr", 0.4751, 0.0664, 0.3348], ["O", 0.7053, 0.1812, 0.5834], ["O", 0.8272, 0.456, 0.6738], ["O", 0.5463, 0.511, 0.3351], ["O", 0.5195, 0.6561, 0.1174], ["O", 0.7511, 0.0389, 0.0657], ["O", 0.9164, 0.4747, 0.1229], ["O", 0.4453, 0.3298, 0.7259], ["Ta", 0.0291, 0.0149, 0.5118], ["O", 0.0219, 0.0527, 0.9563], ["O", 0.2981, 0.1443, 0.3142], ["Ta", 0.3206, 0.9874, 0.6303], ["O", 0.9049, 0.2393, 0.0407], ["O", 0.7379, 0.6687, 0.9509], ["O", 0.5602, 0.2094, 0.867], ["O", 0.737, 0.0704, 0.8079], ["O", 0.0889, 0.9657, 0.3516], ["O", 0.7774, 0.8365, 0.3578], ["O", 0.6511, 0.3264, 0.4283], ["O", 0.335, 0.198, 0.9689]]}, "run_times": ["r²SCAN and HSE06 on the channel's crystal in our DFT code (8 atoms): 8 s on 16 vCPUs (Intel Xeon).", "melt, quench and vibrations of the glass with PET-MAD, 6 runs (102 atoms): 1,715 to 2,335 s each on 4 vCPUs (AMD EPYC).", "r²SCAN relaxation of the glass in our DFT code, 6 runs (102 atoms): 155 to 706 s each on 16 vCPUs (AMD EPYC, Intel Xeon).", "levels of the glass in our DFT code, once with HSE06 and twice with dielectric-dependent PBE0, 6 runs (102 atoms): 249 to 494 s each on 16 vCPUs (AMD EPYC, Intel Xeon).", "melt and quench of the insulator on the channel with PET-MAD, 10 runs (265 atoms): 671 to 2,036 s each on 16 vCPUs (AMD EPYC, Intel Xeon).", "r²SCAN relaxation of the stack in our DFT code, 10 runs (361 atoms): 168 to 348 s each on 16 vCPUs (AMD EPYC, Intel Xeon)."]}